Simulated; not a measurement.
{"formula": "AcI2Cl", "space_group": "Cmcm", "property": "spin–orbit splittings at the band edges", "method": {"name": "r²SCAN with spin–orbit coupling", "program": "dft", "known_error": "In our tests on 11 semiconductors with no atom heavier than tellurium, r²SCAN's split-off energies were typically 5% under the measured ones (in Carrier and Wei, arXiv:cond-mat/0403409), while its gaps are usually too narrow, and its spin splittings have had only one test against measurement (Sakano et al., arXiv:1205.3005)."}, "notes": ["The bands, and so the gap, were made self-consistent with spin–orbit coupling, with no atom moved.", "The crystal has an inversion, which with time reversal keeps every level twofold, so no band's spins are split.", "Coordinates of k are in the reciprocal axes of the conventional cell.", "The remaining notes are on the crystal's structure and ground state.", "The gap of a halide in r²SCAN+rVV10 is typically 25 to 35% too narrow, by our tests.", "With spin–orbit coupling a gap in r²SCAN+rVV10 is usually too narrow, so it needn't be nearer the real one than the gap without."], "structure": {"cell": {"a": 4.454, "b": 13.826, "c": 10.103}, "sites": [["Ac", "4c", 0, 0.2373, 0.25], ["I", "8f", 0, 0.1354, 0.5622], ["Cl", "4c", 0, 0.6037, 0.25]], "relaxed_in": "r²SCAN+rVV10", "starting_structure": "a calculated one from the Alexandria database"}, "values": {"r²SCAN_gap_without_the_coupling_eV": 3.56, "r²SCAN_gap_with_the_coupling_eV": 3.37, "valence_top_at": "Γ", "conduction_bottom_at": "zone-boundary point k = (0, 1, 0)", "valence_spin_splitting_meV": 0, "valence_spin_splitting_coefficient_α_eV_Å": 0, "conduction_spin_splitting_meV": 0, "conduction_spin_splitting_coefficient_α_eV_Å": 0}, "ground_state": {"method": "r²SCAN+rVV10", "program": "dft", "energy_above_hull_meV_per_atom": 41, "magnetic_order": "none"}, "notes_on_the_results": {"notes": ["Without the coupling, neither edge is a threefold level that lies clear of the other bands, so no split-off energy is given."]}, "run_times": {"this_property": ["r²SCAN single point, 2 runs (8 atoms): 14 s (45 k-points) and 35 s (144 k-points) on 4 vCPUs (Intel Xeon).", "r²SCAN single point with band energies, 3 runs (8 atoms, 45 k-points): from 23 s (bands at 15 k-points) to 42 s (bands at 63 k-points) on 4 vCPUs (Intel Xeon), summing to 95 s.", "r²SCAN+SOC single point with band energies (8 atoms, 45 k-points, with a search for the band edges over many further k-points): 5.3 min on 16 vCPUs (Intel Xeon).", "Together these used 94 vCPU-minutes."]}}